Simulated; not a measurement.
{"formula": "CuCrHfS4", "space_group": "P2_1/m", "property": "orbital make-up of the electronic states", "method": {"name": "r²SCAN, with Löwdin's projections of the states", "program": "our DFT code", "known_error": "In our tests on 61 crystals, our DFT code and VASP agreed within 0.05 eV on a centre and 1 point on a share nine times in ten, but another choice of orbitals often changes a share by 10 to 60% of itself, and typically moves a centre by 0.1 eV, or by 0.3 for an early metal's d and 0.7 for a metal's p."}, "notes": ["Our DFT code projects the states on free atoms' orbitals, made orthogonal by Löwdin's method, and our own script averages over energy, so counts and shares are approximate.", "A shell's centre is the mean energy of the middle 80% of its filled states, over all its element's atoms, and its marks are the means around their 10% and 90% points. Its count includes its share of the bonds, so a formally empty shell has one too.", "Energies are from the Fermi level, and states are counted down to −12 eV, or −17 for Cr 3d, Hf 5d and S 3p. A shell may have gaps between its marks, so its centre is a mean and needn't be a level. Weight in a distant band can pull a mark far out, and the centre too.", "Densities of states are of both spins, and are converged to about 5%, except beside narrow peaks and in dips. Those at the Fermi level are averaged over about 0.1 eV, so beside a steep edge they take in its tail.", "The rest of the states lies in shells that aren't named, such as most elements' outer s, or in no orbital, as between the atoms. Most metals' empty p shells aren't projected on, so their neighbours' counts and shares take in part of that weight.", "These states are calculated without spin–orbit coupling, which would split Hf 5d.", "The remaining notes are on the crystal's structure and ground state.", "Without a U, r²SCAN can turn an insulating sulfide or selenide with moments into a metal, as r²SCAN did GaV₄S₈ in our tests, though most such metals had no gap in HSE06 either.", "r²SCAN can give a metal moments that are too large, or that the real one lacks, and can choose the wrong order."], "caution": "The crystal's structure or ground state is in some doubt; see the notes after the results.", "values": {"filled_shells": {"Cu 3d": {"electrons_per_atom": 9.7, "centre_eV": -2.23, "lower_mark_eV": -4.1, "upper_mark_eV": -1.0}, "Cr 3d": {"electrons_per_atom": 4.7, "centre_eV": -2.34, "lower_mark_eV": -5.5, "upper_mark_eV": -0.8}, "Hf 5d": {"electrons_per_atom": 2.7, "centre_eV": null, "lower_mark_eV": null, "upper_mark_eV": -1.9}, "S 3p": {"electrons_per_atom": 4.7, "centre_eV": -3.81, "lower_mark_eV": -5.8, "upper_mark_eV": -1.4}}, "states_at_the_fermi_level_per_eV_per_atom": 0.24, "mean_states_per_eV_per_atom_in_ranges_from_the_fermi_level": {"−1.5 to 0 eV": 0.61, "−0.3 to 0 eV": 0.23, "0 to 0.3 eV": 0.19, "0 to 1.5 eV": 0.26}, "shares_at_the_fermi_level_percent": {"S 3p": 38, "Hf 5d": 34, "Cu 3d": 14, "Cr 3d": 7, "the rest": 6}, "states_at_the_fermi_level_per_eV_per_atom_of_its_element": {"Cu 3d": 0.24, "Cr 3d": 0.12, "Hf 5d": 0.56, "S 3p": 0.16}}, "structure": {"cell": {"a": 6.186, "b": 3.563, "c": 12.54, "beta": 100.67}, "sites": [["Cu", "2e", 0.185, 0.25, 0.3004], ["Cr", "2e", 0.2421, 0.25, 0.5132], ["Hf", "2e", 0.7449, 0.25, 0.001], ["S", "2e", 0.1285, 0.25, 0.1199], ["S", "2e", 0.3718, 0.25, 0.8796], ["S", "2e", 0.6262, 0.25, 0.6053], ["S", "2e", 0.8863, 0.25, 0.3895]], "relaxed_in": "r²SCAN", "starting_structure": "a calculated one from the Alexandria database"}, "ground_state": {"method": "r²SCAN", "program": "our DFT code", "energy_above_hull_meV_per_atom": 90, "magnetic_order": "ferromagnetic", "kind_of_order_is_decided_in_this_method": false}, "notes_on_the_results": {"notes": ["Part of Hf 5d lies far down, among the s bands, which pull its lower mark down to −12.7 eV, and can pull its centre too, which comes out at −5.14 eV, so neither is given as a value.", "Within 1.5 eV of the Fermi level the density of states, per eV and atom and averaged over about 0.1 eV, is highest (1.06) at −1.25 eV. Within 1.5 eV of the Fermi level it is lowest (0.17) at +0.30 eV.", "The remaining notes are on the crystal's structure and ground state.", "The crystal lies 90 meV per atom above another structure of this formula, one from the Materials Project in space group Imma.", "The magnetic order is undecided, since the lowest states are too close to rank with confidence."]}, "run_times": {"this_property": ["Our DFT code, r²SCAN single point with density of states (14 atoms, 180 k-points, 1,188-point k-mesh for the density of states, spin-polarised): 2.1 min on 16 vCPUs (Intel Xeon)."]}}